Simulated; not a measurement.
{"formula": "C2H12CuN8O8", "space_group": "C2/c", "property": "magnetic ground state among collinear orders", "method": {"name": "r²SCAN+rVV10", "program": "dft", "known_error": "On insulators without a U in our tests, it told rightly whether a magnet has a net moment or is an antiferromagnet in 124 of 135, missed measured ordered moments by 0.4 μB on average, and gave an order to 9 of 22 that really have none. Its competing phases and elements may have used any of our builds. Put on one zero, their energies agreed within 0.13 meV per atom in nine of ten, but about one magnetic run in fifty ended in another state."}, "notes": ["The moments are spins alone, and a site's is that within a sphere whose radius is about 0.4 of its atom's shortest bond.", "A label such as N2 counts that element's sites, in the structure's order.", "Without a U, the gap in r²SCAN+rVV10 of a compound with moments on an open d shell can be several times too narrow."], "caution": "Some of these results are doubtful; see the notes after them.", "values": {"magnetic_order": "ferromagnetic", "kind_of_order_is_decided_in_this_method": false, "net_moment_μB_per_formula_unit": 1.0, "magnetisation_T": 0.043, "site_moments_μB": {"Cu": 0.65, "N2": 0.03}, "list_of_orders": [{"order": "spins opposed in none of the Cu–Cu pairs at 5.68 Å and all at 6.68 Å", "energy_meV_per_magnetic_atom": -0.4}, {"order": "spins opposed in half of the Cu–Cu pairs at 5.68 Å and half at 6.68 Å", "energy_meV_per_magnetic_atom": -0.4}, {"order": "spins opposed in all of the Cu–Cu pairs at 5.68 Å and none at 6.68 Å", "energy_meV_per_magnetic_atom": -0.4}, {"order": "spins opposed in all of the Cu–Cu pairs at 5.68 Å and half at 6.68 Å", "energy_meV_per_magnetic_atom": -0.2}, {"order": "parallel spins", "energy_meV_per_magnetic_atom": 0}]}, "structure": {"cell": {"a": 12.684, "b": 9.986, "c": 8.985, "beta": 108.51}, "sites": [["Cu", "4e", 0, 0.174, 0.25], ["C", "8f", 0.0556, 0.3117, 0.746], ["O", "8f", 0.0008, 0.1692, 0.542], ["O", "8f", 0.1065, 0.4534, 0.9504], ["O", "8f", 0.1667, 0.2538, 0.5962], ["O", "8f", 0.2388, 0.3678, 0.8748], ["N", "8f", 0.0778, 0.2429, 0.6256], ["N", "8f", 0.1097, 0.3159, 0.245], ["N", "8f", 0.1209, 0.0345, 0.3061], ["N", "8f", 0.1386, 0.3798, 0.8596], ["H", "8f", 0.0755, 0.3871, 0.1629], ["H", "8f", 0.1004, 0.0454, 0.8619], ["H", "8f", 0.14, 0.3608, 0.3517], ["H", "8f", 0.1372, 0.0018, 0.2085], ["H", "8f", 0.1752, 0.2754, 0.2184], ["H", "8f", 0.1937, 0.0723, 0.3784]], "relaxed_in": "r²SCAN+rVV10", "starting_structure": "a measured one from the Crystallography Open Database"}, "ground_state": {"method": "r²SCAN+rVV10", "program": "dft", "energy_above_hull_meV_per_atom": 464}, "notes_on_the_results": {"notes": ["By their coarse meshes of k-points, the list's energies can be several meV off.", "The lowest orders that were compared lie within 1 meV per magnetic atom of each other, so in this method the crystal would order only below about 10 K, if at all, unless other pairs of spins couple more strongly.", "Its volume ends 7% smaller than in the measured structure from which it began. The calculation leaves out thermal and zero-point expansion.", "The magnetic order is undecided, since the lowest states are too close to rank with confidence. One of them has opposed spins and no net moment, and the values are for another.", "No state is clearly lower than this one, of those found from ten collinear starts. The list's distances and energies, per Cu, are from rougher runs with fewer k-points, on the structure relaxed from parallel spins. With the full k-points, and relaxed only where that promised a gain, the best other state lies 0.4 meV per Cu lower. That is so slight that parallel spins are shown by convention. The gap depends on the order: in r²SCAN+rVV10 and on the same k-points, another state, with opposed spins and no net moment, has a gap that is 0.06 eV wider. The list leaves out further states, from −0.2 up."]}}